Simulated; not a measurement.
{"molecule": "AgCl(CNMe)", "what": "How chloro(methyl isocyanide)silver ionises, takes up an electron and breaks into ions, in the gas", "formula": "C2H3AgClN", "ligands": {"CNMe": "methyl isocyanide"}, "about": "Each species is calculated as one molecule in vacuum, in its lowest form found. Molecules are chosen to fill series, and some have never been made.", "series": ["The ions of MCl(CNMe), in the gas", "The ions of AgClL (L neutral), in the gas", "Ions by the loss of Cl from MCl(CNMe), in the gas", "Ions by the loss of Cl from AgClL (L neutral), in the gas", "Ions by the loss of CNMe from MCl(CNMe), in the gas", "Ions by the loss of L from AgClL (L neutral), in the gas"], "method": {"program": "PySCF 2.15.1, with density fitting. Our own code converges most of its orbitals, by direct minimisation, moves the atoms, and does some of its sums in a faster order.", "structures": "Relaxed in ωB97X-D3(BJ) and def2-TZVP (def2-SVP on C and H past 12 atoms), with core potentials beyond Kr, and with diffuse s and p functions for an anion. Differences of its forces gave the harmonic vibrations. Hirshfeld's charges and spins rest on spherical, spin-restricted Hartree–Fock atoms in their ground configurations, with fractional fillings.", "search": "A neutral's shapes, conformers and spins were searched with the learned potential OrbMol-v2, and then with DFT. Each ion was relaxed in its likely spins, first in def2-SVP, from the neutral's structure, from forms that the potential proposed and, with up to 8 atoms, from stretched and bent ones. It's the lowest form that any start reached, even if its bonds changed. Other isomers weren't searched for, and may lie lower. For AgCl(CNMe)⁻ and Ag(CNMe), a low form with other bonds that the search had passed over was then tried in ωB97M-V. Whatever its spin, such a further form is given only if, with the shared terms, it's over 0.05 eV below the first in ωB97M-V, and below it in another functional too.", "energies": "Differences of single points on those structures, with all electrons and scalar relativity (X2C), in x2c-TZVPPall with diffuse s, p and d functions (on H, x2c-TZVPall with a diffuse s). Each electronic state is the lowest found in ωB97X-D3(BJ), and the other methods start from it. Open shells are unrestricted, and so is a singlet where that was found to lower it. The main method is ωB97M-V, whose VV10 term is added after convergence, and B2GP-PLYP is a double hybrid. Each species has the spin that is lowest in ωB97M-V, unless all three other functionals put another lower. PBE0, and r²SCAN more so, tend to spread a hole or an extra electron too widely, which makes such ions too stable. An anion counts only if it holds its electron, in ωB97M-V and at its own structure, since the energy of one that doesn't depends on the basis.", "CCSD(T)": "On BHandHLYP's determinant of the same state, in x2c-QZVPPall with diffuse s to f functions (on H, x2c-TZVPPall with diffuse s and p). The empty orbitals are cut to the natural ones with fillings over about 10⁻⁴, and MP2 adds the rest. The valence is correlated, with the outer core of groups 1 to 12 and the filled d shell of groups 13 and 14. It isn't extrapolated to a complete basis.", "shared_terms": "Every method's value includes the same spin–orbit shift, from two-component X2C with Boettger's screening, in a split-valence basis, with 30% exact and 70% non-collinear Slater exchange, whose spin part is scaled where a transition metal's spin would otherwise change. In tests that scaling itself lowered a state by up to 0.14 eV (2% of an ionisation energy), and which states had it isn't recorded. The shift can also miss much of a degenerate level's lowering, which matters most in small radicals of heavy metals. Adiabatic values and thresholds are for 0 K, with the same unscaled zero-point energies. Vertical ones have none. An affinity is positive where the anion lies below the neutral.", "neutrals_whose_search_was_refined_in_PBE0-D3(BJ)_in_dft": ["AgCl(CNMe)", "AgCl", "CNMe"]}, "checks_against_measurements": ["On 24 measured vertical ionisation energies of transition metals' compounds (d⁰ and d¹⁰ halides and oxides, metallocenes and two carbonyls), ωB97M-V is off by a mean of 0.22 eV (2.3%), which passes the limit of 5% that was set beforehand, as do its trends. It had no case like this one, so this counts as unchecked.", "On 23 measured adiabatic ionisation energies of transition metals' compounds (small oxides, carbonyls, Cp compounds and three monofluorides), ωB97M-V is off by a mean of 0.22 eV (2.9%), which passes the limit of 5% that was set beforehand, as do its trends. It had no case like this one, so this counts as unchecked.", "On 36 measured adiabatic electron affinities of transition metals' compounds (mostly oxides and carbonyls, with only two halides), ωB97M-V is off by a mean of 0.20 eV (9.8%), which passes the limit of 12% that was set beforehand, as do its trends. It had no case like this one, so this counts as unchecked.", "On 14 measured vertical detachment energies (two thirds of them of metal halides' closed-shell anions), ωB97M-V is off by a mean of 0.13 eV (2.7%), but that is too few to judge. It gave no value for 1 more. Its mean signed error is -2.0%, and its largest is 0.22 eV. Its differences between related molecules are 17% off, and 5 of the 5 that are clearly not zero have the right sign. The other methods' mean errors are PBE0-D3(BJ) 11.1% on 14, r²SCAN-D4 15.0% on 14, B2GP-PLYP-D3(BJ) 5.4% on 14, CCSD(T) 1.2% on 14.", "On 16 measured thresholds of dissociative ionisation (of halomethanes, three hydrides and three carbonyls), ωB97M-V is off by a mean of 0.25 eV (2.1%), which passes the limit of 3% that was set beforehand, as do its trends. It had no case like this one, so this counts as unchecked.", "Vertical affinities and the other thresholds have no check of their own."], "check_of_the_search": "120 of these molecules, of up to 25 atoms, were drawn at random and calculated again from other starts, with twice the search. Of 63 main-group ones, 59 kept their ionisation energies and adiabatic affinity within 0.05 eV (about 0.5% of an ionisation energy), and in 1 a value changed by over 0.2 eV or only one search found the ion. Of 57 with a transition metal, 54 kept their ionisation energies and adiabatic affinity within 0.05 eV (about 0.5% of an ionisation energy), and in none a value changed by over 0.2 eV or only one search found the ion.", "check_in_a_second_code": "Psi4 1.11 repeated ωB97M-V's single points for 56 small molecules drawn at random, from its own first guess and with no search for the electronic state. Of 99 adiabatic ionisation energies and affinities, 88 agree within 0.02 eV (about 0.2% of an ionisation energy, or 1% of an affinity), and 9 differ by over 0.1 eV. In 8 of those Psi4's total energies are the higher, as they would be if it stopped in a higher state. The median difference is 0.3 meV. ", "ionisation": {"vertical_ionisation_energy": {"eV": {"ωB97M-V": 9.15, "PBE0-D3(BJ)": 9.08, "r²SCAN-D4": 9.07, "B2GP-PLYP-D3(BJ)": 9.12, "CCSD(T)": 9.17}, "agreement": "They agree on its sign, and span 0.10 eV (1% of ωB97M-V's).", "of_which_eV": {"spin–orbit": -0.06}}, "adiabatic_ionisation_energy": {"eV": {"ωB97M-V": 9.08, "PBE0-D3(BJ)": 9.06, "r²SCAN-D4": 9.09, "B2GP-PLYP-D3(BJ)": 9.09, "CCSD(T)": 9.14}, "agreement": "They agree on its sign, and span 0.08 eV (1% of ωB97M-V's).", "of_which_eV": {"zero-point": -0.01, "spin–orbit": -0.05}}, "the_ion's_relaxation_from_the_neutral's_structure_in_ωB97M-V_eV": -0.06, "the_orbital_that_is_emptied_in_ωB97M-V": {"percent_on": {"Cl 3p": 90, "Ag 4d": 8}, "rms_radius_Å": 1.4, "without_that_electron_it_is_a": "doublet"}}, "attachment": {"adiabatic_electron_affinity": {"eV": {"ωB97M-V": 0.57, "PBE0-D3(BJ)": 0.7, "r²SCAN-D4": 0.79, "B2GP-PLYP-D3(BJ)": 0.53, "CCSD(T)": 0.58}, "agreement": "They agree on its sign, and span 0.26 eV (46% of ωB97M-V's).", "of_which_eV": {"zero-point": 0.06, "spin–orbit": 0.0}}, "anion's_vertical_detachment_energy": {"eV": {"ωB97M-V": 1.66, "PBE0-D3(BJ)": 1.83, "r²SCAN-D4": 1.84, "B2GP-PLYP-D3(BJ)": 1.66, "CCSD(T)": 1.65}, "agreement": "They agree on its sign, and span 0.19 eV (11% of ωB97M-V's).", "of_which_eV": {"spin–orbit": 0.0}}, "the_extra_electron's_orbital_in_the_relaxed_anion_in_ωB97M-V": {"percent_on": {"C 2p": 63, "N 2p": 11, "Ag 5s": 9, "beyond the free atoms' filled and partly filled shells": 5}, "rms_radius_Å": 2.0, "without_that_electron_it_is_a": "singlet"}, "notes": ["At the neutral's structure, AgCl(CNMe)⁻ isn't bound in these calculations, so no vertical affinity is given.", "With its dipole of 11.8 D in ωB97M-V, the neutral probably does hold an electron at its own structure, in a diffuse orbital, by up to a few tenths of an eV."]}, "breaking": {"a_threshold_is": "The least energy that an electron has to bring, for two parts at rest in their lowest forms. An ion can appear later than that, since no barrier or rate of breaking is calculated, and attachment happens only at the molecule's resonances, which aren't calculated either. A negative threshold means that the step gives out energy. To break a bond into neutrals or an ion pair, an electron usually has to excite the molecule first, which can take several eV more than the energy given. Only the breaks that are listed were calculated, and another, such as one within a ligand or the loss of H2 or HX, may need less.", "breaks": [{"parts": [{"species": "Ag(CNMe)", "name": "(methyl isocyanide)silver", "spins": {"Ag(CNMe)": "doublet", "Ag(CNMe)⁺": "singlet", "Ag(CNMe)⁻": "singlet"}, "in_ωB97M-V_eV": {"adiabatic ionisation energy": 5.24, "adiabatic electron affinity, to Ag(CNMe)⁻ (as loosely held pieces)": 1.29}, "notes": ["Ag(CNMe)⁻ has 1 stretched or broken Ag–C bond (6.17 Å). Without the long bond, its pieces are Ag (Hirshfeld charge -0.84) and C2H3N (Hirshfeld charge -0.16).", "In the search's def2-SVP, the lowest form with the neutral's bonds is a triplet 1.1 eV higher, which may not be a minimum."]}, {"species": "Cl", "name": "chlorine atom", "spins": {"Cl": "doublet", "Cl⁺": "triplet", "Cl⁻": "singlet"}, "in_ωB97M-V_eV": {"adiabatic ionisation energy": 12.99, "adiabatic electron affinity": 3.59}}], "thresholds": [{"bond dissociation energy at 0 K": "AgCl(CNMe) → Ag(CNMe) + Cl", "eV": {"ωB97M-V": 4.62, "PBE0-D3(BJ)": 4.5, "r²SCAN-D4": 4.59, "B2GP-PLYP-D3(BJ)": 4.54, "CCSD(T)": 4.55}, "agreement": "They agree on its sign, and span 0.12 eV (3% of ωB97M-V's).", "of_which_eV": {"zero-point": -0.07, "spin–orbit": -0.03}}, {"dissociative ionisation": "e⁻ + AgCl(CNMe) → Ag(CNMe)⁺ + Cl + 2 e⁻", "eV": {"ωB97M-V": 9.86, "PBE0-D3(BJ)": 9.98, "r²SCAN-D4": 10.24, "B2GP-PLYP-D3(BJ)": 9.94, "CCSD(T)": 9.97}, "agreement": "They agree on its sign, and span 0.38 eV (4% of ωB97M-V's).", "of_which_eV": {"zero-point": -0.03, "spin–orbit": -0.03}, "dissociation_energy_of_AgCl(CNMe)⁺_into_these_in_ωB97M-V_eV": 0.78}, {"dissociative ionisation": "e⁻ + AgCl(CNMe) → Ag(CNMe) + Cl⁺ + 2 e⁻", "eV": {"ωB97M-V": 17.6, "PBE0-D3(BJ)": 17.47, "r²SCAN-D4": 17.62, "B2GP-PLYP-D3(BJ)": 17.42, "CCSD(T)": 17.45}, "agreement": "They agree on its sign, and span 0.20 eV (1% of ωB97M-V's).", "of_which_eV": {"zero-point": -0.07, "spin–orbit": -0.01}, "dissociation_energy_of_AgCl(CNMe)⁺_into_these_in_ωB97M-V_eV": 8.52}, {"dissociative attachment": "e⁻ + AgCl(CNMe) → Ag(CNMe)⁻ (as loosely held pieces) + Cl", "eV": {"ωB97M-V": 3.33, "PBE0-D3(BJ)": 3.24, "r²SCAN-D4": 3.37, "B2GP-PLYP-D3(BJ)": 3.21, "CCSD(T)": 3.07}, "agreement": "They agree on its sign, and span 0.30 eV (9% of ωB97M-V's).", "of_which_eV": {"zero-point": -0.08, "spin–orbit": -0.03}, "dissociation_energy_of_AgCl(CNMe)⁻_into_these_in_ωB97M-V_eV": 3.9}, {"dissociative attachment": "e⁻ + AgCl(CNMe) → Ag(CNMe) + Cl⁻", "eV": {"ωB97M-V": 1.03, "PBE0-D3(BJ)": 0.98, "r²SCAN-D4": 1.02, "B2GP-PLYP-D3(BJ)": 1.03, "CCSD(T)": 1.02}, "agreement": "They agree on its sign, and span 0.05 eV (5% of ωB97M-V's).", "of_which_eV": {"zero-point": -0.07, "spin–orbit": 0.01}, "dissociation_energy_of_AgCl(CNMe)⁻_into_these_in_ωB97M-V_eV": 1.6}, {"ion pair": "e⁻ + AgCl(CNMe) → Ag(CNMe)⁺ + Cl⁻ + e⁻", "eV": {"ωB97M-V": 6.27, "PBE0-D3(BJ)": 6.46, "r²SCAN-D4": 6.67, "B2GP-PLYP-D3(BJ)": 6.43, "CCSD(T)": 6.45}, "agreement": "They agree on its sign, and span 0.40 eV (6% of ωB97M-V's).", "of_which_eV": {"zero-point": -0.03, "spin–orbit": 0.01}}]}, {"parts": [{"species": "AgCl", "name": "silver monochloride", "spins": {"AgCl": "singlet", "AgCl⁺": "doublet", "AgCl⁻": "doublet"}, "in_ωB97M-V_eV": {"adiabatic ionisation energy": 9.85, "adiabatic electron affinity": 1.42}}, {"species": "CNMe", "name": "methyl isocyanide", "spins": {"CNMe": "singlet", "CNMe⁺": "doublet", "CNMe⁻": "doublet"}, "in_ωB97M-V_eV": {"adiabatic ionisation energy": 11.43, "adiabatic electron affinity, to CNMe⁻ (as loosely held pieces)": -0.23}, "notes": ["CNMe⁻ has 1 stretched or broken N–C bond (3.40 Å). Without the long bond, its pieces are CN (Hirshfeld charge -0.92) and CH3 (Hirshfeld charge -0.08).", "In the search's def2-SVP, the lowest form with the neutral's bonds is a doublet 0.9 eV higher, which may not be a minimum."]}], "thresholds": [{"bond dissociation energy at 0 K": "AgCl(CNMe) → AgCl + CNMe", "eV": {"ωB97M-V": 1.53, "PBE0-D3(BJ)": 1.71, "r²SCAN-D4": 1.87, "B2GP-PLYP-D3(BJ)": 1.75, "CCSD(T)": 1.71}, "agreement": "They agree on its sign, and span 0.34 eV (22% of ωB97M-V's).", "of_which_eV": {"zero-point": -0.06, "spin–orbit": 0.01}}, {"dissociative ionisation": "e⁻ + AgCl(CNMe) → AgCl⁺ + CNMe + 2 e⁻", "eV": {"ωB97M-V": 11.38, "PBE0-D3(BJ)": 11.6, "r²SCAN-D4": 11.83, "B2GP-PLYP-D3(BJ)": 11.61, "CCSD(T)": 11.63}, "agreement": "They agree on its sign, and span 0.45 eV (4% of ωB97M-V's).", "of_which_eV": {"zero-point": -0.07, "spin–orbit": -0.04}, "dissociation_energy_of_AgCl(CNMe)⁺_into_these_in_ωB97M-V_eV": 2.3}, {"dissociative ionisation": "e⁻ + AgCl(CNMe) → AgCl + CNMe⁺ + 2 e⁻", "eV": {"ωB97M-V": 12.97, "PBE0-D3(BJ)": 12.89, "r²SCAN-D4": 12.93, "B2GP-PLYP-D3(BJ)": 13.01, "CCSD(T)": 12.97}, "agreement": "They agree on its sign, and span 0.12 eV (1% of ωB97M-V's).", "of_which_eV": {"zero-point": -0.06, "spin–orbit": 0.01}, "dissociation_energy_of_AgCl(CNMe)⁺_into_these_in_ωB97M-V_eV": 3.88}, {"dissociative attachment": "e⁻ + AgCl(CNMe) → AgCl⁻ + CNMe", "eV": {"ωB97M-V": 0.12, "PBE0-D3(BJ)": 0.16, "r²SCAN-D4": 0.21, "B2GP-PLYP-D3(BJ)": 0.22, "CCSD(T)": 0.16}, "agreement": "They agree on its sign, and span 0.10 eV (83% of ωB97M-V's).", "of_which_eV": {"zero-point": -0.07, "spin–orbit": 0.01}, "dissociation_energy_of_AgCl(CNMe)⁻_into_these_in_ωB97M-V_eV": 0.69}, {"dissociative attachment": "e⁻ + AgCl(CNMe) → AgCl + CNMe⁻ (as loosely held pieces)", "eV": {"ωB97M-V": 1.77, "PBE0-D3(BJ)": 2.02, "r²SCAN-D4": 1.96, "B2GP-PLYP-D3(BJ)": 1.92, "CCSD(T)": 1.87}, "agreement": "They agree on its sign, and span 0.25 eV (14% of ωB97M-V's).", "of_which_eV": {"zero-point": -0.31, "spin–orbit": 0.01}, "dissociation_energy_of_AgCl(CNMe)⁻_into_these_in_ωB97M-V_eV": 2.34}, {"ion pair": "e⁻ + AgCl(CNMe) → AgCl⁻ + CNMe⁺ + e⁻", "eV": {"ωB97M-V": 11.55, "PBE0-D3(BJ)": 11.34, "r²SCAN-D4": 11.27, "B2GP-PLYP-D3(BJ)": 11.49, "CCSD(T)": 11.42}, "agreement": "They agree on its sign, and span 0.28 eV (2% of ωB97M-V's).", "of_which_eV": {"zero-point": -0.06, "spin–orbit": 0.01}}]}], "notes": ["In ωB97M-V the lowest dissociative ionisation here is e⁻ + AgCl(CNMe) → Ag(CNMe)⁺ + Cl + 2 e⁻, at 9.86 eV. It's the lowest in the other methods too.", "In ωB97M-V the lowest dissociative attachment here is e⁻ + AgCl(CNMe) → AgCl⁻ + CNMe, at 0.12 eV. It's the lowest in the other methods too."]}, "structures": [{"species": "AgCl(CNMe)", "spin": "singlet", "in_ωB97X-D3(BJ)": {"parts": [{"part": "Ag", "count": 1, "Hirshfeld_charge_e": 0.28}, {"part": "Cl", "count": 1, "distances_Å": {"Ag–Cl": 2.281}, "Hirshfeld_charge_e": -0.46}, {"part": "CNMe", "count": 1, "distances_Å": {"Ag–C": 2.036}, "Hirshfeld_charge_e": 0.19}], "angles_degrees": {"C–Ag–Cl": [180]}, "zero_point_energy_eV": 1.323, "harmonic_wavenumbers_cm⁻¹": "42 51 157 158 260 362 363 368 991 1154 1154 1462 1494 1494 2372 3095 3185 3185", "atoms_Å": "Ag 0.000 0.000 0.000; Cl -0.830 -0.553 2.052; C 0.739 0.497 -1.831; N 1.158 0.776 -2.868; C 1.677 1.122 -4.151; H 1.572 0.268 -4.818; H 1.117 1.971 -4.543; H 2.729 1.387 -4.049"}}, {"species": "AgCl(CNMe)⁺", "spin": "doublet", "⟨S²⟩_in_ωB97M-V": 0.75, "starts_relaxed": {"by the learned potential": 26, "by DFT": 5}, "in_ωB97X-D3(BJ)": {"parts": [{"part": "Ag", "count": 1, "Hirshfeld_charge_e": 0.48, "Hirshfeld_spin": 0.08}, {"part": "Cl", "count": 1, "distances_Å": {"Ag–Cl": 2.372}, "Hirshfeld_charge_e": 0.21, "Hirshfeld_spin": 0.91}, {"part": "CNMe", "count": 1, "distances_Å": {"Ag–C": 2.091}, "Hirshfeld_charge_e": 0.31, "Hirshfeld_spin": 0.0}], "angles_degrees": {"C–Ag–Cl": [179]}, "zero_point_energy_eV": 1.313, "harmonic_wavenumbers_cm⁻¹": "18 45 129 152 204 284 371 376 954 1150 1152 1456 1485 1485 2417 3099 3197 3198", "atoms_Å": "Ag 0.000 0.000 0.000; Cl -0.884 -0.549 2.132; C 0.760 0.488 -1.886; N 1.174 0.757 -2.920; C 1.693 1.094 -4.215; H 1.544 0.242 -4.878; H 1.153 1.964 -4.586; H 2.754 1.318 -4.114"}}, {"species": "AgCl(CNMe)⁻", "spin": "doublet", "⟨S²⟩_in_ωB97M-V": 0.76, "starts_relaxed": {"by the learned potential": 22, "by DFT": 6}, "in_ωB97X-D3(BJ)": {"parts": [{"part": "Ag", "count": 1, "Hirshfeld_charge_e": 0.12, "Hirshfeld_spin": 0.16}, {"part": "Cl", "count": 1, "distances_Å": {"Ag–Cl": 2.365}, "Hirshfeld_charge_e": -0.57, "Hirshfeld_spin": 0.02}, {"part": "CNMe", "count": 1, "distances_Å": {"Ag–C": 2.063}, "Hirshfeld_charge_e": -0.55, "Hirshfeld_spin": 0.82}], "angles_degrees": {"C–Ag–Cl": [176]}, "zero_point_energy_eV": 1.262, "harmonic_wavenumbers_cm⁻¹": "54 79 124 134 273 341 376 474 920 1097 1115 1406 1489 1489 1810 2995 3081 3098", "atoms_Å": "Ag 0.000 0.000 0.000; Cl 0.370 -0.423 2.297; C -0.480 0.353 -1.975; N -0.022 0.593 -3.093; C 1.417 0.722 -3.364; H 1.714 -0.019 -4.114; H 1.622 1.715 -3.775; H 2.011 0.575 -2.451"}}], "run_times": ["ωB97X-D3(BJ) relaxations of a neutral species, with its vibrations, and its single points in four functionals and with spin–orbit coupling, and its ions at that structure, its Hartree–Fock orbitals and its dipole in small fields, in PySCF, 5 runs (1 to 8 atoms): 20 to 886 s each on 4 vCPUs (AMD EPYC).", "CCSD(T) in a quadruple-zeta basis, in PySCF, 11 runs (7 to 8 atoms): 63 to 2,478 s each on 16 vCPUs (AMD EPYC, Intel Xeon).", "search over the ions' shapes, conformers and spins, with the learned potential OrbMol-v2, 3 runs (6 to 8 atoms): 18 to 47 s each on 4 vCPUs (AMD EPYC, Intel Xeon).", "ωB97X-D3(BJ) relaxations of a cation, with its vibrations, and its single points in four functionals and with spin–orbit coupling, in PySCF, 5 runs (1 to 8 atoms): 14 to 865 s each on 4 vCPUs (AMD EPYC).", "ωB97X-D3(BJ) relaxations of an anion, with its vibrations, and its single points in four functionals and with spin–orbit coupling, in PySCF, 5 runs (1 to 8 atoms): 13 to 1,332 s each on 4 vCPUs (AMD EPYC).", "ωB97X-D3(BJ) relaxations of an anion, with a single point in ωB97M-V, in PySCF (8 atoms): 89 s on 4 vCPUs (AMD EPYC).", "search over shapes, conformers and spins, with the learned potential OrbMol-v2 (7 atoms): 37 s on 4 vCPUs (AMD EPYC).", "ωB97X-D3(BJ) relaxations of a neutral species, with a single point in ωB97M-V, in PySCF (7 atoms): 35 s on 4 vCPUs (AMD EPYC).", "CCSD(T) in a quadruple-zeta basis, in PySCF, 6 runs (1 to 6 atoms): 6 to 83 s each on 4 vCPUs (AMD EPYC, Intel Xeon).", "CCSD(T) in a quadruple-zeta basis, in PySCF, 3 runs (2 atoms): 119 to 198 s each on 8 vCPUs (AMD EPYC)."]}